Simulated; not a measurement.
{"formula": "Y2Mn2O7", "space_group": "Fd-3m", "property": "magnetic ordering temperature, exchange couplings and magnons", "method": {"name": "r²SCAN+U (U = 1.7 eV on Mn) fit to collinear orders' energies, with a classical Monte Carlo", "program": "The DFT code and UppASD 6.0.2", "known_error": "On oxides and fluorides with a U it was mostly too low, and came within a quarter of the measured ordering temperature for 7 of 9 in our first test but only 1 of 11 in a second, where it gave 0.1 to 2 times the measured one, and it was far too high for a ferromagnetic iodide."}, "notes": ["The couplings are from the energies of collinear orders, with the relaxed crystal held. 10 runs were made, in cells of up to 44 atoms. The k-meshes have 25 to 64 points.", "The magnons are from linear spin-wave theory without anisotropy.", "The Curie–Weiss temperature is much rougher than an ordering temperature, and can have the wrong sign where couplings compete.", "A coupling's neighbours are the number of such pairs that an atom of its first site has, on average.", "With the same couplings, quantum spins S would have mean-field and Curie–Weiss temperatures (S + 1)/S times as large as these classical ones.", "With a U the couplings and magnons may still be too strong. Classical spins order too low, which can hide that in the temperature.", "The remaining notes are on the crystal's structure and ground state.", "In our tests on oxides, the gap in r²SCAN with a U missed measured ones by 0.5 eV on average, and was about as often too wide as too narrow.", "r²SCAN+U can choose the wrong magnetic order, or give one to a crystal that really has none."], "values": {"curie_temperature_K": 56, "mean_field_temperature_K": 89, "curie_weiss_temperature_K": 89, "model_keeps_the_order": true, "magnon_bandwidth_meV": 21, "spin_wave_stiffness_meV_Å2": 30, "exchange_stiffness_pJ_per_m": 0.59, "mean_spins_with_what_they_induce_μB": {"Mn": 3.0}, "chief_couplings": [{"pair": "Mn–Mn", "distance_Å": 3.51, "neighbours": 6, "J_meV": 3.96}, {"pair": "Mn–Mn", "distance_Å": 6.07, "neighbours": 12, "J_meV": -0.08}, {"pair": "Mn–Mn", "distance_Å": 7.01, "neighbours": 6, "J_meV": 0.32}, {"pair": "Mn–Mn", "distance_Å": 7.01, "neighbours": 6, "J_meV": -0.28}]}, "measured": ["The measured Weiss temperature is 52.2 K, by magnetic susceptibility, on a powder (Karoblis et al., Inorganic Chemistry, 2023).", "Another published value of the Weiss temperature is 41 K, from the magnetic susceptibility (Reimers et al., Physical Review B, 1991).", "A measured Weiss temperature is the intercept of a fit, and depends on the range that is fitted and on the crystal field as well as on the exchange.", "Measured: Curie temperature 15 K (pyrochlore, atypical ferromagnet, long-range order uncertain, DC susceptibility).", "Measured: Curie-Weiss temperature 42 K (pyrochlore)."], "structure": {"origin_choice": 2, "cell": {"a": 9.914}, "sites": [["Y", "16c", 0, 0, 0], ["Mn", "16d", 0.5, 0.5, 0.5], ["O", "8a", 0.125, 0.125, 0.125], ["O", "48f", 0.4219, 0.125, 0.125]], "relaxed_in": "r²SCAN+U (U = 1.7 eV on Mn)", "starting_structure": "a measured one from the Crystallography Open Database"}, "ground_state": {"method": "r²SCAN+U", "program": "dft", "energy_above_hull_meV_per_atom": 0, "magnetic_order": "ferromagnetic"}, "notes_on_the_results": {"notes": ["They are fitted to E = −Σ J e·e over pairs of unit vectors, so a positive J favours parallel spins. There are 4 couplings, out to 7.0 Å, which take in those of longer bonds. The fit misses the energies by 0.08 meV per spin, where those energies span 16 meV per spin.", "All of one atom's couplings add up to: Mn +23.0 meV.", "In the model this order is stable against every small turn, so no spiral, canting or other order lies lower."]}, "run_times": {"this_property": ["r²SCAN+U single point, 3 runs (22 atoms, 4×4×4 k-mesh, spin-polarised): 14 to 27 s each on 4 vCPUs (AMD EPYC), summing to 63 s.", "r²SCAN+U single point, 7 runs (44 atoms, spin-polarised): from 14 s to 51 s (both of those: 25 k-points) on 16 vCPUs, summing to 3.9 min.", "UppASD, classical Heisenberg Monte Carlo temperature scan with the model's ground state and spin waves (4 spins and 60 couplings per cell, supercells of some thousands of spins): 13 s on 16 vCPUs (Intel Xeon).", "Together these used 70 vCPU-minutes."]}}